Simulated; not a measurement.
{"formula": "C12H14B2F8N2", "space_group": "P2_1/c", "property": "refractive index and optical absorption", "method": {"name": "r²SCAN+rVV10 by independent particles, moved to HSE06's gap, without excitons, local fields, phonons or spin–orbit coupling", "program": "dft", "known_error": "In our tests on three crystals of molecules or rare-gas atoms the refractive index was 6 to 9% too high, partly because their relaxed cells are denser than the measured ones."}, "notes": ["The onsets rest on HSE06's gap, which is too narrow in such crystals, and leave out excitons, which lower a real edge and so take back much of that error, or reverse it. In our two tests, that gap lay 0.3 and 0.4 eV above the measured edge of absorption.", "Coordinates of k are in the reciprocal axes of the conventional cell.", "The remaining notes are on the crystal's structure and ground state.", "In a crystal of molecules, the gap in r²SCAN+rVV10 was typically 35 to 45% narrower than by G₀W₀ in our tests."], "caution": "The crystal's structure or ground state is in some doubt; see the notes after the results.", "values": {"refractive_index_at_long_wavelengths": 1.69, "electronic_permittivity": 2.84, "refractive_index_at_589_nm": 1.74, "refractive_index_at_589_nm_by_polarisation": {"at 49° from c": 1.71, "along b": 1.72, "at 36° from a": 1.78}, "birefringence_at_long_wavelengths": 0.065, "birefringence_at_589_nm": 0.07, "abbe_number": 17, "onset_of_direct_absorption_at_1_per_μm_eV": 4.03, "onset_above_band_gap_eV": 0.0, "onset_of_direct_absorption_at_10_per_μm_eV": 4.04, "direct_absorption_at_589_nm_per_μm": 0, "efficiency_of_an_ideal_solar_cell_0.5_μm_thick_by_direct_absorption_percent": 0.0}, "structure": {"cell": {"a": 5.371, "b": 8.797, "c": 14.545, "beta": 103.29}, "sites": [["C", "4e", 0.0641, 0.2224, 0.0064], ["C", "4e", 0.1487, 0.5979, 0.1136], ["C", "4e", 0.2006, 0.2401, 0.8653], ["C", "4e", 0.2406, 0.1103, 0.0393], ["C", "4e", 0.3791, 0.1279, 0.8949], ["C", "4e", 0.4044, 0.0601, 0.9836], ["H", "4e", 0.0664, 0.7361, 0.9527], ["H", "4e", 0.0599, 0.5043, 0.1427], ["H", "4e", 0.1736, 0.2953, 0.7973], ["H", "4e", 0.2308, 0.5609, 0.0558], ["H", "4e", 0.2974, 0.6461, 0.1699], ["H", "4e", 0.246, 0.0657, 0.109], ["H", "4e", 0.4935, 0.0939, 0.8463], ["B", "4e", 0.3473, 0.6577, 0.8223], ["N", "4e", 0.0459, 0.2853, 0.9209], ["F", "4e", 0.2091, 0.7923, 0.8246], ["F", "4e", 0.2141, 0.5629, 0.7494], ["F", "4e", 0.3765, 0.5832, 0.9095], ["F", "4e", 0.4132, 0.1913, 0.6952]], "relaxed_in": "r²SCAN+rVV10", "starting_structure": "a measured one from the Crystallography Open Database"}, "ground_state": {"method": "r²SCAN+rVV10", "program": "dft", "energy_above_hull_meV_per_atom": 156, "magnetic_order": "none"}, "notes_on_the_results": {"notes": ["Every transition is moved up by 0.74 eV, which makes the least direct gap 4.03 eV, as in HSE06. That is also its band gap.", "The transition across r²SCAN+rVV10's least direct gap, at the zone-boundary point k = (0.5, 0, 0), is allowed: its Kane energy 2|p|²/m is 1.55 eV, as a mean over polarisations. Several states lie at each end, and the Kane energy is summed over those at one end.", "Some polarisation reaches 1 per μm at 4.03 eV, and at 4.33 eV all of them do, a spread of 0.30 eV. The first polarisation lies at 18° from a and the last at 41° from c, 80° apart.", "Up to 11 eV, the mean ε₂, smoothed by 0.1 eV, has 5 peaks, of which the lowest in energy and the most prominent are 2.3 at 4.1 eV, 7.1 at 4.5 eV, 2.4 at 6.1 eV and 0.33 at 9.2 eV.", "The remaining notes are on the crystal's structure and ground state.", "The crystal's relaxation moved far from the starting structure.", "Its volume ends 9% smaller than in the measured structure from which it began. The calculation leaves out thermal and zero-point expansion."]}, "run_times": {"this_property": ["HSE06 single point with band energies (76 atoms, 18 k-points, bands at 6 k-points): 37 s on 32 vCPUs (Intel Xeon).", "r²SCAN+rVV10 single point with independent-particle optics (76 atoms, 30 k-points, 305 bands, k·p interpolation between the k-points): 65 s on 16 vCPUs (Intel Xeon).", "r²SCAN+rVV10 single point with independent-particle optics (76 atoms, 30 k-points, 1 k-point for the optics, 103 empty bands): 36 s on 16 vCPUs (Intel Xeon).", "Together these used 47 vCPU-minutes."]}}